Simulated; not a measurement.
{"formula": "MgCoRuSn", "space_group": "F-43m", "property": "magnetic ordering temperature, exchange couplings and magnons", "method": {"name": "r²SCAN linear response, with a classical Monte Carlo", "program": "The DFT code and UppASD 6.0.2"}, "notes": ["The spins are turned slightly, with all the electrons free to relax, and the energy is mapped on E = −Σ J e·e over pairs of unit vectors, so a positive J favours parallel spins.", "The Curie–Weiss temperature is much rougher than an ordering temperature, and can have the wrong sign where couplings compete.", "A coupling's neighbours are the number of such pairs that an atom of its first site has, on average.", "The values leave out spin–orbit coupling.", "The remaining notes are on the crystal's structure and ground state.", "r²SCAN puts the magnetic metals Cr, Fe and Co too low in energy beside many of their compounds, so one that has been made can seem unstable, most of all where that element is among its competing phases.", "r²SCAN can give a metal moments that are too large, or that the real one lacks, and can choose the wrong order."], "caution": "Some of these results are doubtful; see the notes after them.", "values": {"neel_temperature_K": 439, "mean_field_temperature_K": 557, "curie_weiss_temperature_K": -374, "model_keeps_the_order": true, "magnon_bandwidth_meV": 407, "fastest_magnon_speed_km_per_s": 240, "mean_spins_with_what_they_induce_μB": {"Co": 0.75}, "chief_couplings": [{"pair": "Co–Co", "distance_Å": 4.4, "neighbours": 6, "spins": "parallel", "J_meV": 0.47}, {"pair": "Co–Co", "distance_Å": 4.4, "neighbours": 6, "spins": "opposed", "J_meV": 0.13}, {"pair": "Co–Co", "distance_Å": 6.22, "neighbours": 6, "spins": "opposed", "J_meV": -21.2}, {"pair": "Co–Co", "distance_Å": 7.62, "neighbours": 24, "spins": "half opposed", "J_meV": 0.4}, {"pair": "Co–Co", "distance_Å": 8.8, "neighbours": 6, "spins": "parallel", "J_meV": 1.1}, {"pair": "Co–Co", "distance_Å": 8.8, "neighbours": 6, "spins": "parallel", "J_meV": 0.2}, {"pair": "Co–Co", "distance_Å": 9.83, "neighbours": 12, "spins": "opposed", "J_meV": 0.6}, {"pair": "Co–Co", "distance_Å": 9.83, "neighbours": 12, "spins": "parallel", "J_meV": 0.2}, {"pair": "Co–Co", "distance_Å": 11.64, "neighbours": 24, "spins": "half opposed", "J_meV": -0.17}, {"pair": "Co–Co", "distance_Å": 11.64, "neighbours": 24, "spins": "half opposed", "J_meV": -0.05}]}, "structure": {"cell": {"a": 6.22}, "sites": [["Mg", "4a", 0, 0, 0], ["Co", "4c", 0.25, 0.25, 0.25], ["Ru", "4d", 0.75, 0.75, 0.75], ["Sn", "4b", 0.5, 0.5, 0.5]], "relaxed_in": "r²SCAN", "starting_structure": "a calculated one from the Open Quantum Materials Database"}, "ground_state": {"method": "r²SCAN", "program": "dft", "energy_above_hull_meV_per_atom": 94, "magnetic_order": "antiferromagnetic"}, "notes_on_the_results": {"notes": ["In this calculation it is a metal.", "All of one atom's couplings add up to: Co +138 meV. In such a sum each counts as positive where it favours this order. The model fades them out between 12 and 24 Å, and each sum is of the faded ones, though the chief couplings are given whole. Pairs that the crystal's symmetry relates have different couplings in this order, which no Heisenberg model on a rigid lattice would give. The couplings are therefore averaged, and then add up to: Co +144 meV. In the model, parallel spins lie 120 meV per spin above this order, with the structure held.", "In the model this order is stable against every small turn, so no spiral, canting or other order lies lower. That is for the averaged couplings. With those that were calculated, a small turn lowers this order's energy. But the DFT code, with all the couplings that its k-mesh gives and none faded out, warned that the order is unstable. So it is doubtful that the order holds, though the model keeps it.", "Moments this small change their size as they turn, which the model leaves out, so the temperatures may be wrong by a factor of two or more.", "The magnons are from linear spin-wave theory without anisotropy. The higher magnons would be broadened by the electrons' spin flips. The model holds these small moments at a fixed size, so its magnons may be far off.", "The response is on a k-mesh of 864 points, with a smearing of 0.1 eV.", "A metal's distant couplings converge slowly. In our test on 142 metals of up to 16 atoms, by the force theorem, a k-mesh 1.5 times as fine, with the couplings faded out by 36 Å, changed the mean-field temperature by a median 1%. It changed those stiffnesses and magnon speeds that we would give as values by a median 3%, and one in ten by over 14%, and it reversed the order's stability against small turns in 9 of the metals."]}, "run_times": {"this_property": ["r²SCAN single point (8 atoms, 108 k-points, spin-polarised, light settings): 9 s on 4 vCPUs (AMD EPYC).", "r²SCAN single point with exchange couplings (8 atoms, 864 k-points, spin-polarised): 4.6 min on 8 vCPUs (Intel Xeon).", "UppASD, classical Heisenberg Monte Carlo temperature scan with the model's ground state and spin waves (2 spins and 958 couplings per cell, supercells of some thousands of spins): 7.5 min on 2 vCPUs (AMD EPYC).", "Together these used 52 vCPU-minutes."]}}